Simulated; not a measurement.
{"formula": "MgCo2Mn4O12", "space_group": "C2", "property": "band gap and magnetic moments under pressure", "method": {"name": "r²SCAN+U+rVV10 (U = 2.3 eV on Co and 1.7 eV on Mn), from cells of slightly less and more volume with the shape and atoms relaxed, at 0 K", "program": "dft", "known_error": "In our tests of r²SCAN on nine mostly stiff crystals without moments, the gap's dE/d ln V was on average 1.0 eV from the measured one and its dE/dP 7 meV per GPa, though a soft crystal's error per GPa can be many times that, and those tests say nothing of a magnet's slopes."}, "notes": ["Its molecules, chains or layers are only weakly bound to one another, so the modulus, and any slope per GPa, is rough.", "The remaining notes are on the crystal's structure and ground state.", "In our tests on oxides, the gap in r²SCAN with a U missed measured ones by 0.5 eV on average, and was about as often too wide as too narrow.", "r²SCAN+U+rVV10 can choose the wrong magnetic order, or give one to a crystal that really has none."], "caution": "Some of these results are doubtful; see the notes after them.", "values": {"gap_slope_with_pressure_meV_per_GPa": -27.2, "gap_slope_with_log_volume_eV": 1.83, "least_direct_gap_slope_with_log_volume_eV": 1.55, "log_moment_slope_with_log_volume": 0.47, "hydrostatic_bulk_modulus_GPa": 67.3}, "structure": {"cell": {"a": 8.466, "b": 4.876, "c": 9.597, "beta": 99.4}, "sites": [["Mg", "2a", 0, -0.003, 0], ["Co", "4c", 0.2066, 0.1588, 0.2614], ["Mn", "4c", 0.0396, 0.6557, 0.2657], ["Mn", "4c", 0.128, 0.1585, 0.7346], ["O", "4c", 0.018, 0.3148, 0.1541], ["O", "4c", 0.0576, 0.9914, 0.3629], ["O", "4c", 0.1084, 0.4914, 0.6371], ["O", "4c", 0.1403, 0.8317, 0.8463], ["O", "4c", 0.1803, 0.8276, 0.1541], ["O", "4c", 0.2248, 0.4923, 0.3629]], "relaxed_in": "r²SCAN+U+rVV10 (U = 2.3 eV on Co and 1.7 eV on Mn)", "starting_structure": "a calculated one from the Alexandria database"}, "ground_state": {"method": "r²SCAN+U+rVV10", "program": "dft", "energy_above_hull_meV_per_atom": 87, "band_gap_eV": 1.99, "magnetic_order": "ferromagnetic", "kind_of_order_is_decided_in_this_method": false}, "notes_on_the_results": {"notes": ["With 2% less and more volume (steps of 0.02 in ln V), and the shape and atoms relaxed, in the same magnetic order, the pressure changes by +1.58 and −1.11 GPa, which is a bulk modulus of 67.3 GPa. Each 1% of volume changes a by 0.09%, b by 0.12% and c by 0.77%, and the angles too.", "The r²SCAN+U+rVV10 gap changes by −35 meV when squeezed and by +38 meV when stretched, so dE/d ln V is 1.83 eV and dE/dP is −27.2 meV per GPa.", "The least direct gap changes by −30 meV when squeezed and by +32 meV when stretched, so its dE/d ln V is 1.55 eV and its dE/dP is −23.1 meV per GPa.", "The integral of the spin density's size, which is 0.71 μB per atom, changes by −0.82% when squeezed and by +1.06% when stretched, so d ln m/d ln V is 0.47. The net moment doesn't change.", "In this method a strain lowers the structure's energy, so it is mechanically unstable, and these results are for it with its symmetry kept.", "The remaining notes are on the crystal's structure and ground state.", "Another structure of this formula, one from the Materials Project in space group P1, lies 10 meV per atom below the crystal.", "The magnetic order is undecided, since the lowest states are too close to rank with confidence.", "The gap depends on the order: in r²SCAN+U+rVV10 and on the same k-points, another state, with opposed spins and no net moment, has a gap that is 0.09 eV wider."]}, "run_times": {"this_property": ["r²SCAN+U+rVV10 relaxation in a fixed cell, 7 runs (19 atoms, 200 k-points, spin-polarised): from 41 s (1 step) to 5.9 min (5 steps) on 16 vCPUs (AMD EPYC), summing to 16 min.", "r²SCAN+U+rVV10 single point with band energies, 3 runs (19 atoms, 200 k-points, spin-polarised): from 39 s (bands at 60 k-points) to 61 s (bands at 61 k-points) on 16 vCPUs (AMD EPYC), summing to 2.5 min.", "Together these used 5.0 vCPU-hours."]}}